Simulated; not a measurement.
{"formula": "SmCoGa2", "space_group": "Cmmm", "property": "plasma frequency and Fermi velocity", "method": {"name": "r²SCAN", "program": "Our DFT code and BoltzTraP2 26.3.1", "known_error": "In our tests on 28 metals, its plasma frequencies missed the measured ones by 13% in the median and were mostly too high, most of all in the magnets Fe and FeSn, at 1.7 and 2.6 times the measured."}, "notes": ["BoltzTraP2 interpolated the bands from 1514 irreducible k-points. The sums over the Fermi surface are at 300 K, without spin–orbit coupling. The plasma frequency is Drude's, unscreened. All electrons are taken to have one mean free path λ, which isn't calculated. Correlations that make electrons heavier are left out.", "These are the figures of the magnetic order that is given, and can change much with that order.", "The remaining notes are on the crystal's structure and ground state.", "Sm is calculated as trivalent, with its 4f electrons held in the core, so their moment and levels are left out. Its PAW file is pslibrary's, regenerated with an added f projector that was set by agreement with VASP.", "r²SCAN puts the magnetic metals Cr, Fe and Co too low in energy beside many of their compounds, so one that has been made can seem unstable, most of all where that element is among its competing phases.", "r²SCAN can give a metal moments that are too large, or that the real one lacks, and can choose the wrong order."], "caution": "The crystal's structure or ground state is in some doubt; see the notes after the results.", "values": {"plasma_frequency_eV": 1.87, "rms_fermi_velocity_1e5_m_per_s": 2.14, "resistivity_times_mean_free_path_1e-16_ohm_m2": 33.4, "lowest_plasma_frequency_eV": 1.33, "highest_plasma_frequency_eV": 2.48, "resistivity_times_mean_free_path_along_best_axis_1e-16_ohm_m2": 20.0, "resistivity_times_mean_free_path_along_worst_axis_1e-16_ohm_m2": 58.7}, "structure": {"cell": {"a": 4.115, "b": 17.623, "c": 4.092}, "sites": [["Sm", "4i", 0, 0.3557, 0], ["Co", "4j", 0, 0.0723, 0.5], ["Ga", "2a", 0, 0, 0], ["Ga", "2c", 0.5, 0, 0.5], ["Ga", "4j", 0, 0.2083, 0.5]], "relaxed_in": "r²SCAN", "starting_structure": "a calculated one from the Materials Project"}, "ground_state": {"method": "r²SCAN", "program": "our DFT code", "energy_above_hull_meV_per_atom": 67, "magnetic_order_without_4f_moments": "antiferromagnetic"}, "notes_on_the_results": {"notes": ["The plasma frequency is 2.48 eV along c, 1.60 along a and 1.33 along b, with a root mean square of 1.87. On their own k-mesh, these sums have 0.54 states per eV and atom at the Fermi level.", "The resistivity times λ is 20.0 × 10⁻¹⁶ Ω m² along c, 44.1 along a and 58.7 along b, with a harmonic mean of 33.4.", "The remaining notes are on the crystal's structure and ground state.", "In its magnetic order, a distortion strains the crystal by up to 0.2% and shifts atoms by up to 0.01 Å, which is averaged out in the structure that is given."]}, "run_times": {"this_property": ["Our DFT code, r²SCAN single point with band energies, 9 runs (16 atoms, 288 k-points, spin-polarised): from 49 s (bands at 86 k-points) to 1.7 min (bands at 540 k-points) on 16 vCPUs (AMD EPYC), summing to 12 min.", "BoltzTraP2, band interpolation and Boltzmann transport, 4 runs (16 atoms, 16 bands): from 3 s (86 irreducible k-points) to 15 s (1,514 irreducible k-points) on 4 vCPUs, summing to 26 s.", "Together these used 3.1 vCPU-hours."]}}